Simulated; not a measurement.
{"formula": "LaNiAl6", "space_group": "P4/mmm", "property": "relaxed structure and formation energy", "method": {"name": "r²SCAN", "program": "dft", "known_error": "On alloys and other crystals with few anions or none in our tests, it missed measured formation enthalpies by 0.05 eV per atom and volumes by 1.5% on average. Its competing phases and elements may have used one too. Put on one zero, their energies agreed within 0.13 meV per atom in nine of ten, but about one magnetic run in fifty ended in another state."}, "notes": ["A learned potential took the relaxation's first steps, and DFT finished it. No distortion of lower symmetry was looked for, except any that an order of spins or orbitals brings, so the crystal may be unstable against one.", "The hull is built from a list of measured and predicted phases of these elements, in the same method. Most of those were relaxed by a learned potential and then loosely by DFT, which in a few left the potential's cell as it was.", "In our tests the cohesive energies of 22 transition metals missed by 0.4 eV per atom on average, and a compound carries its elements' errors in proportion.", "The states at the Fermi level are averaged over about 0.1 eV.", "A label such as Al1 counts that element's sites, in the structure's order.", "The formation energy is relative to double hcp La, ferromagnetic fcc Ni and fcc Al.", "Our list of phases has no other structure of this formula, so none was compared."], "values": {"formation_energy_eV_per_atom": -0.458, "energy_above_hull_meV_per_atom": 0, "cohesive_energy_eV_per_atom": 4.23, "band_gap_eV": 0.0, "states_at_fermi_level_per_eV_per_atom": 0.22, "unenhanced_sommerfeld_coefficient_mJ_per_K2_per_mol_of_atoms": 0.52, "density_g_per_cm3": 4.02, "volume_Å3_per_atom": 18.58, "magnetic_order": "none", "dimensions_of_bonding": 3, "is_polar": false, "nearest_neighbours_Å": {"Ni–Al": 2.49, "Al–Al": 2.51, "La–Al": 3.24}, "neighbours": {"La": "16 Al (8 at 3.24 and 8 at 3.54 Å)", "Ni": "8 Al at 2.49 Å [cube]", "Al1": "5 Al (1 at 2.51 and 4 at 2.64 Å) and 4 La at 3.24 Å", "Al2": "2 Ni at 2.49 Å, 7 Al (1 at 2.63, 2 at 2.64 and 4 at 2.99 Å) and 2 La at 3.54 Å"}, "lowest_mixture_of_other_formulas": [{"formula": "LaAl3", "space_group": "P6_3/mmc", "share_of_atoms": 0.5, "formation_energy_eV_per_atom": -0.481, "structure_is_from": "the Materials Project"}, {"formula": "NiAl3", "space_group": "Pnma", "share_of_atoms": 0.5, "formation_energy_eV_per_atom": -0.412, "structure_is_from": "the Materials Project"}], "energy_above_that_mixture_meV_per_atom": -12}, "structure": {"cell": {"a": 4.227, "c": 8.319}, "sites": [["La", "1a", 0, 0, 0], ["Ni", "1b", 0, 0, 0.5], ["Al", "2h", 0.5, 0.5, 0.151], ["Al", "4i", 0, 0.5, 0.3421]], "relaxed_in": "r²SCAN", "before_relaxation": {"source": "a calculated one from the Alexandria database", "space_group": "P4/mmm", "cell": {"a": 4.253, "c": 8.308}, "sites": [["La", "1a", 0, 0, 0], ["Ni", "1b", 0, 0, 0.5], ["Al", "2h", 0.5, 0.5, 0.1505], ["Al", "4i", 0, 0.5, 0.3409]]}}, "notes_on_the_results": {"notes": ["The relaxed crystal is itself among the listed phases, one from Alexandria.", "No moments survive from a start with parallel spins."]}, "run_times": {"relaxation_and_ground_state": ["The learned potential PET-OMat, first guess at the structure, which DFT may not use (8 atoms): 7 s on 4 vCPUs (AMD EPYC).", "r²SCAN single point, 4 runs (8 atoms): from 5 s (216 k-points, light settings) to 11 s (64 k-points, spin-polarised) on 4 vCPUs, summing to 32 s.", "r²SCAN relaxation, 2 runs (8 atoms, 4 steps): 8 s (294 k-points) and 12 s (576 k-points) on 4 vCPUs (Intel Xeon 6975P-C).", "r²SCAN single point with band energies (8 atoms, 294 k-points, bands at 158 k-points): 11 s on 4 vCPUs (Intel Xeon Platinum 8375C).", "Together these used 4.7 vCPU-minutes."]}}